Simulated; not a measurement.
{"formula": "C18H26N4O12Zn", "space_group": "P-1", "property": "effective masses", "method": {"name": "r²SCAN+rVV10 without spin–orbit coupling or phonons, as the bare bands' conductivity masses, averaged over each edge's carriers at 300 K", "program": "The DFT code and BoltzTraP2 26.3.1"}, "notes": ["A carrier's mass is the harmonic mean over directions.", "The distance to the next band is the least at one k-point, among the states within 0.1 eV of the edge.", "A density-of-states mass gives the effective density of states at 300 K, and can lie under the conductivity mass where a band isn't parabolic.", "Values are capped at 50 mₑ. A heavier mass is only rough, and the interpolation's noise can make it far too light.", "Coordinates of k are in the reciprocal axes of the conventional cell.", "The remaining notes are on the crystal's structure and ground state.", "The gap in r²SCAN+rVV10 is typically 20 to 30% too narrow, by our tests."], "caution": "Some of these results are doubtful; see the notes after them.", "structure": {"cell": {"a": 6.577, "b": 8.204, "c": 10.206, "alpha": 78.91, "beta": 80.72, "gamma": 72}, "sites": [["N", "2i", 0.1717, 0.8733, 0.567], ["N", "2i", 0.288, 0.8209, 0.0326], ["H", "2i", 0.0607, 0.4959, 0.6881], ["H", "2i", 0.0676, 0.6914, 0.4939], ["H", "2i", 0.0968, 0.8503, 0.6635], ["H", "2i", 0.1561, 0.8467, 0.3704], ["H", "2i", 0.1392, 0.4768, 0.9383], ["H", "2i", 0.1766, 0.2967, 0.7231], ["H", "2i", 0.1913, 0.674, 0.2049], ["H", "2i", 0.2476, 0.0894, 0.6052], ["H", "2i", 0.2565, 0.0738, 0.4335], ["H", "2i", 0.3326, 0.7941, 0.5664], ["H", "2i", 0.3321, 0.3362, 0.3634], ["H", "2i", 0.3354, 0.3707, 0.5086], ["H", "2i", 0.4383, 0.5189, 0.7656], ["Zn", "1a", 0, 0, 0], ["C", "2i", 0.0632, 0.8271, 0.4679], ["C", "2i", 0.1613, 0.2413, 0.1638], ["C", "2i", 0.1666, 0.0594, 0.5323], ["C", "2i", 0.301, 0.3926, 0.9481], ["C", "2i", 0.3276, 0.6905, 0.1338], ["C", "2i", 0.3422, 0.2584, 0.056], ["C", "2i", 0.3869, 0.0033, 0.8314], ["C", "2i", 0.4478, 0.8482, 0.9393], ["C", "2i", 0.4662, 0.4186, 0.8519], ["O", "2i", 0.0342, 0.1603, 0.1498], ["O", "2i", 0.1385, 0.3252, 0.259], ["O", "2i", 0.1513, 0.394, 0.6496], ["O", "2i", 0.1911, 0.0977, 0.8429], ["O", "2i", 0.4261, 0.3481, 0.4237], ["O", "2i", 0.4736, 0.9699, 0.2598]], "relaxed_in": "r²SCAN+rVV10", "starting_structure": "a measured one from the Crystallography Open Database"}, "values": {"electron_mass_mₑ": 11, "electron_masses_by_direction_mₑ": {"at 20° from b": 5.9, "at 21° from the normal to the bc plane": 10, "normal to the ab plane": "over 50"}, "electron_density_of_states_mass_mₑ": 11, "effective_density_of_conduction_states_at_300_K_per_cm3": 8.7e+20, "conduction_bottom_at": "zone-boundary point k = (0.5, 0.5, 0)", "distance_to_the_next_conduction_band_eV": 0.21, "hole_mass_mₑ": 27, "hole_masses_by_direction_mₑ": {"at 7° from the normal to the bc plane": 10, "at 5° from b": "over 50", "normal to the ab plane": "over 50"}, "hole_density_of_states_mass_mₑ": 13, "effective_density_of_valence_states_at_300_K_per_cm3": 1.1e+21, "valence_top_at": "zone-boundary point k = (0.5, 0.5, 0.5)", "distance_to_the_next_valence_band_eV": 0.32}, "ground_state": {"method": "r²SCAN+rVV10", "program": "dft", "energy_above_hull_meV_per_atom": 141, "magnetic_order": "none"}, "notes_on_the_results": {"notes": ["Electrons, whose edge lies at the zone-boundary point k = (0.5, 0.5, 0): 5.88 mₑ at 20° from b, 10.1 at 21° from the normal to the bc plane and 270 normal to the ab plane, with a harmonic mean of 11.0. Their density-of-states mass, with all bands and valleys, is 10.6 mₑ. At the edge's own wavevector, the next band lies 0.43 eV higher. Among the states within 0.1 eV of the edge, that vertical distance falls to about 0.21 eV.", "The valence band comes within 0.02 eV of its top at the zone-boundary point k = (0.5, 0.5, 0) too.", "Holes, whose edge lies at the zone-boundary point k = (0.5, 0.5, 0.5): 10.4 mₑ at 7° from the normal to the bc plane, 71 at 5° from b and 1000 normal to the ab plane, with a harmonic mean of 27.1. Their band comes within 0.02 eV of that edge at the zone-boundary point k = (0.5, 0.5, 0), where the gap counts as direct. Their density-of-states mass, with all bands and valleys, is 12.6 mₑ. At the edge's own wavevector, the next band lies 0.38 eV lower. Among the states within 0.1 eV of the edge, that vertical distance falls to about 0.32 eV."], "on_the_method": {"known_error": "We have no test on bands as narrow as its electrons' and holes', whose masses depend strongly on the functional, and whose real carriers often hop as small polarons."}}, "run_times": {"this_property": ["r²SCAN+rVV10 single point with band energies, 6 runs (61 atoms, 18 k-points): from 7 s (bands at 1 k-point) to 63 s (bands at 297 k-points) on 16 vCPUs (AMD EPYC), summing to 3.5 min.", "BoltzTraP2, band interpolation and Boltzmann transport (61 atoms, 5 bands, 330 irreducible k-points): 4 s on 4 vCPUs (Intel Xeon).", "Together these used 56 vCPU-minutes."]}}